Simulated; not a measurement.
{"formula": "Na2RhH2F8", "space_group": "C2/m", "property": "electric field gradients and quadrupole couplings", "method": {"name": "r²SCAN", "program": "dft", "known_error": "In our tests on 74 crystals, none a known magnet or with a U, 83 quadrupole couplings lay typically 10% from the measured ones, but small ones can be far off, and in four salts with nearly degenerate d orbitals Fe's Mössbauer splittings were mostly 1.6 to 3 times too large."}, "notes": ["The gradients are for atoms at rest. Vzz is the tensor's principal value of largest size. A coupling is the size of eQVzz/h, for the isotope's tabulated quadrupole moment Q (Stone, IAEA, INDC(NDS)-0833, 2021). A site's number counts its element's sites in the structure's order.", "The gradients are those of the magnetic state, whose order, uneven filling of the orbitals or slight distortion can give a site a gradient or an asymmetry that the structure's symmetry forbids. Where it makes a site's atoms differ, the largest is given. An NQR line leaves out the hyperfine field of that order, which would split it.", "Our tests had no ²H.", "The remaining notes are on the crystal's structure and ground state.", "r²SCAN can choose the wrong magnetic order, or give one to a crystal that really has none."], "caution": "The crystal's structure or ground state is in some doubt; see the notes after the results.", "structure": {"cell": {"a": 7.382, "b": 7.987, "c": 5.441, "beta": 114.49}, "sites": [["Na", "4g", 0, 0.2633, 0], ["Rh", "2c", 0, 0, 0.5], ["H", "4i", 0.351, 0, 0.2787], ["F", "4i", 0.1438, 0, 0.2669], ["F", "4i", 0.4645, 0, 0.2341], ["F", "8j", 0.1642, 0.1681, 0.7329]], "relaxed_in": "r²SCAN", "starting_structure": "a guess, made by putting other elements into another crystal's structure, and relaxing or resizing it with learned potentials"}, "values": {"sites": {"Na": {"Vzz_1e21_V_per_m2": 0.37, "asymmetry": 0.43, "Vzz_axis": "at 72° to its shortest bond (to F)", "isotope": "23Na", "quadrupole_coupling_size_MHz": 0.941, "highest_NQR_line_MHz": 0.485}, "Rh": {"Vzz_1e21_V_per_m2": -21.4, "asymmetry": 0.0}, "H": {"Vzz_1e21_V_per_m2": 3.09, "asymmetry": 0.0, "isotope": "2H", "quadrupole_coupling_size_MHz": 0.213, "highest_NQR_line_MHz": 0.16}, "F1": {"Vzz_1e21_V_per_m2": 17.6, "asymmetry": 0.06}, "F2": {"Vzz_1e21_V_per_m2": 20.4, "asymmetry": 0.06}, "F3": {"Vzz_1e21_V_per_m2": 16.4, "asymmetry": 0.35}}}, "ground_state": {"method": "r²SCAN", "program": "dft", "energy_above_hull_meV_per_atom": 0, "magnetic_order": "ferromagnetic", "kind_of_order_is_decided_in_this_method": false}, "notes_on_the_results": {"notes": ["The remaining notes are on the crystal's structure and ground state.", "The magnetic order is undecided, since the lowest states are too close to rank with confidence.", "The gap depends on the order: in r²SCAN and on the same k-points, another state, with opposed spins and no net moment, has a gap that is 0.07 eV wider.", "Without a U, the gap in r²SCAN of a compound with moments on an open d shell can be several times too narrow.", "The ground state leaves out spin–orbit coupling, which is strong on Rh, and can change or remove the moments, and with them the order and any gap."]}, "run_times": {"this_property": ["r²SCAN single point with electric field gradients (13 atoms, 294 k-points, spin-polarised): 27 s on 16 vCPUs (Intel Xeon)."]}}